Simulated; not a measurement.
{"formula": "MgZn7O8", "space_group": "Cm", "property": "point defect", "of": {"defect": "Cl on O's site", "site": ["O", "2a", 0.2754, 0, 0.6672]}, "method": {"name": "r²SCAN supercell at one k-point, searched from several starting structures in PBEsol, relaxed in VASP, given its energies by single points in our DFT code, corrected for its size, and set against HSE06's band edges", "program": "VASP 6.6.1 for the supercells' structures, with our DFT code for their energies, our DFT code for the band edges and the permittivity, and pydefect 0.10.1 for the correction", "known_error": "Twenty donors' levels were 0.15 eV from measured ones on average, but the seven deeper than 0.1 eV were 0.4 off and the worst 1.4; formation energies were 0.5 eV off for Schottky and Frenkel pairs, nearly all in halides, and a like calculation of neutral oxygen vacancies was 0.8 eV off. All those tests but the oxygen vacancies' had VASP's energies for the supercells, and not our DFT code's. The cells weren't relaxed again in our DFT code, which would usually change the energies only slightly."}, "notes": ["The remaining notes are on the crystal's structure and ground state.", "The gap of an oxide of Zn, Cd, In or tetravalent Sn in r²SCAN is often half the real one."], "caution": "Some of these results are doubtful; see the notes after them.", "values": {"host_band_gap_eV": 2.82, "stable_charges": [1, 0], "further_charges_may_be_stable": true, "transition_levels": [{"charges": "+1/0", "above_valence_band_eV": 2.77, "below_conduction_band_eV": 0.04, "kind": "shallow donor"}], "formation_energy_with_fermi_level_at_valence_band_top_eV": {"+1": -1.87, "0": 0.9}, "formation_energy_with_fermi_level_in_mid_gap_eV": -0.46, "growth_for_these_energies": {"favours_the_defect": "most", "chemical_potentials_from_elements_at_0_K_eV": {"Cl": -2.07, "O": -3.27}, "in_equilibrium_with": ["the phases into which the crystal would decompose, in its place", "elemental Zn", "solid MgO from the Materials Project", "solid ZnCl₂ from the Materials Project"]}}, "structure": {"cell": {"a": 10.398, "b": 6.478, "c": 7.649, "beta": 132.82}, "sites": [["Mg", "2a", 0, 0, 0], ["Zn", "2a", 0.0854, 0, 0.6678], ["Zn", "2a", 0.5023, 0, 0.0019], ["Zn", "2a", 0.5832, 0, 0.6656], ["Zn", "4b", 0.2499, 0.2514, 0.4994], ["Zn", "4b", 0.3349, 0.2482, 0.167], ["O", "2a", 0.1894, 0, 0.9999], ["O", "2a", 0.2754, 0, 0.6672], ["O", "2a", 0.6926, 0, 0.0006], ["O", "2a", 0.775, 0, 0.6682], ["O", "4b", 0.0245, 0.2493, 0.166], ["O", "4b", 0.441, 0.2505, 0.5001]], "relaxed_in": "r²SCAN", "starting_structure": "an ordered model of a disordered alloy, made by putting other elements into a structure from the Materials Project or the Crystallography Open Database and relaxing it with the learned potential PET-OMat"}, "ground_state": {"method": "r²SCAN", "program": "our DFT code", "energy_above_hull_meV_per_atom": 12, "magnetic_order": "none"}, "notes_on_the_results": {"notes": ["Charges from +1 to −1 were calculated, in a supercell of 64 atoms whose images lie 10.0 Å apart. There, at one mean-value k-point, away from Γ, VASP relaxed nine defect structures with PBEsol, and then, with r²SCAN, the best at each charge that the defect held. A relaxation stops, often at its first step in the second functional, once it is predicted to gain under 4 meV more in the first or 8 meV in the second, and that gain is counted. One that runs out of steps may have up to 50 meV left. The size correction (after Kumagai and Oba) uses a static permittivity of 8.2 to 9.1 by axis. Of three sites it is on the one that is lowest at a charge of +1, by 0.20 and 0.32 eV in PBEsol. Its other charges were started only there, and on another site its levels may differ. Of the six sites that O has, only three were calculated.", "Aligned by the mean electrostatic potential, HSE06's valence-band top lies 0.92 eV below r²SCAN's, and its conduction-band bottom 0.36 eV above r²SCAN's, whose gap is 1.54 eV with the supercell's settings. Unless it is said below, a deep level stays put while those edges move, so its depth changes by that edge's shift.", "The formation energies and levels are from single points in our DFT code with r²SCAN, at the same k-point, on the structures that VASP relaxed: the perfect cell's and the defect's at a charge of +1. The elements' energies are our DFT code's too, as the chemical potentials are. The structures, the spins, the orbitals that decide which states count and the band masses are VASP's. So are r²SCAN's own gap and band edges above.", "The level (+1/0) is shallow: no deeper state of its electron was found by a search that began in PBEsol, and a hydrogen-like model with a calculated band mass of 0.23 free-electron masses binds it by roughly 0.044 eV.", "At a charge of +1, it has 4 Zn at 2.37 Å, where O had 4 Zn at 1.98 Å.", "These energies put the crystal 12 meV per atom above its competing phases of other formulas, which is within the functional's error, so it is taken as level with them, which narrows the chemical potentials' range or fixes them.", "At a charge of −1 each of the search's usual starting structures that settled in PBEsol left the extra electrons in its conduction band, which lies too low, or just below it, in an orbital that reaches far from the defect. In the perfect supercell, the best of nine other k-points puts the lowest empty level 1.08 eV higher than the usual one does. So three distorted starting structures were relaxed again at that k-point, whose total energies can't be set against the usual one's. None gave a settled structure with those electrons localised below the usual k-point's conduction band. A DX centre isn't ruled out.", "Cl₂ and O₂ are taken as no richer than at 1000 K and 1 bar, and all else is at 0 K. With the Fermi level less than 1.87 eV above the valence-band top its energy is below zero, so it would form until it had pushed the Fermi level back.", "Only the nearest neighbours are listed, so longer bonds may be left out. HSE06 often makes so wide a gap too narrow, by a few tenths of an eV or, in the widest, by over 2 eV, so levels may lie further from one edge or both than is given, and one just inside the true gap may be missed. The edges' error also passes into the formation energies of charged states, and of those with a shallow or localised carrier."]}, "run_times": {"this_property": ["Our DFT code, r²SCAN single point, 3 runs: from 9 s (16 atoms, 45 k-points) to 18 s (64 atoms, 1 k-point) on 4 vCPUs, summing to 42 s.", "Our DFT code, HSE06 single point (16 atoms, 45 k-points): 49 s on 16 vCPUs (Intel Xeon 6975P-C).", "Our DFT code, r²SCAN single point with band energies (16 atoms, 100 k-points, bands at 4 k-points): 26 s on 4 vCPUs (Intel Xeon 6975P-C).", "Our DFT code, r²SCAN DFPT Γ-point phonons, permittivity and Born charges with their ground state (16 atoms, 96 k-points, 336-point k-mesh for the density and further k-points of its own for the field's response): 19 min on 4 vCPUs (Intel Xeon Platinum 8488C).", "pydefect, finite-size charge corrections, 8 runs: 2 to 3 s each on 4 vCPUs, summing to 18 s.", "Its runs, timed or not, include those on the perfect crystal, and any on an element, but not those behind its hull of competing phases."]}}